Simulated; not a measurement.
{"property": "adsorption energy", "adsorbate": "CO2", "adsorbate_name": "carbon dioxide", "adsorbate_formula": "CO2", "surface": "bare wurtzite ZnO(10-10)", "series": ["Adsorption of oxidants on bare wurtzite ZnO(10-10), changing the oxidant", "Adsorption of CO2 on the bare nonpolar faces of hexagonal semiconductors, changing the compound", "Adsorption of CO2 on bare oxides, changing the oxide", "Adsorption of CO2 on wurtzite ZnO(10-10), changing how the surface is ended"], "definition": "The energy of the slab with one adsorbate, less those of the relaxed clean slab and the free adsorbate, so that a negative one means binding. It has no zero-point, thermal or spin–orbit term.", "method": "Plane-wave PAW DFT, with a dipole correction and Gaussian smearing of 0.01 eV, extrapolated to none. r²SCAN+rVV10 relaxed the slabs at a cutoff of 570 eV with the Γ point. rev-vdW-DF2, RPBE-D3, HSE06-D3 and ωB97M-V are self-consistent single points on those structures, at 510 eV (570 for ωB97M-V). D3 is the dftd3 library's, with zero damping for RPBE and Becke–Johnson damping for HSE06. The free adsorbate is in a box, at Γ. The DFT code's cutoffs are the middle of a smooth edge, and its single points have its search for lower electronic states. The slab's runs have no spin, and that with the adsorbate was tested for a magnetic state.", "slab": "The slab was cut from the bulk crystal, with 4 bilayers, of which the lowest 2 are held. Its back is bare and relaxed. Its cell has 64 Zn and 64 O, and one adsorbate on one side, which is 0.75 per nm².", "search": "The learned potential PET-MAD with D3 proposed poses from 80 starts and 24 further moves. DFT took a few steps in 4 trials, and went on to relax 1. The search was for the whole molecule, and didn't look for its reactions, whose products may lie much lower. Starts were put in contact, so a barrier may lie between the gas and a structure here.", "known_errors": "Against 25 measured energies of small molecules on bare MgO, TiO₂ and ZnO, r²SCAN+rVV10 passed our check. It missed them by 0.12 eV on average (20% of their mean), always binding too strongly, and changes between like cases by 0.08 eV (23%). The other methods' errors in the energies were 9% in rev-vdW-DF2, 17% in RPBE-D3, 24% in HSE06-D3 and 19% in ωB97M-V. In 76 adsorptions of molecules on silicon and, less often, its oxide and nitride, mostly weak ones, the mean differences from our values corrected to CCSD(T) were 8% (0.05 eV) for r²SCAN+rVV10, 10% for rev-vdW-DF2, 12% for ωB97M-V, 15% for RPBE-D3 and 17% for HSE06-D3. In 70 random cases, two searches that were at least as thorough as this one differed by over 0.05 eV in five (by up to 1.2 eV, or about 50%), and in a sixth only one of them found a minimum with the molecule whole. So a lower structure is missed in a few per cent or more. In 25 cases, 1.3 to 2 times the area moved the energy by 0.02 eV on average (1%), and 0.19 at most. In 27 cases on nine crystalline faces, a slab half as thick again moved it by 0.01 eV on average (1%) and 0.08 at most, but on rutile TiO₂(110) the thickness moved it by up to 0.3 eV (12%).", "adsorption_energy_eV": {"r²SCAN+rVV10": -1.28, "rev-vdW-DF2": -1.03, "RPBE-D3": -0.8, "HSE06-D3": -1.3, "ωB97M-V": -1.38}, "agreement": "The 5 functionals agree on the sign. They span 0.58 eV, or 45% of r²SCAN+rVV10's value.", "log10_of_the_desorption_rate_per_s": {"about": "Only an estimate, which takes the binding energy for the barrier. Its prefactor of 1e16 per second is assumed, and could be off by two or three powers of ten. Each 0.1 eV of error in the energy is about another, and r²SCAN+rVV10 mostly binds too strongly, so the true rate is probably higher, and may lie outside the range. A reaction may come first.", "150 °C": {"r²SCAN+rVV10": 1, "range_over_the_functionals": [0, 6]}, "300 °C": {"r²SCAN+rVV10": 5, "range_over_the_functionals": [4, 9]}}, "in_r²SCAN+rVV10": {"geometry": {"about": "A bond here is a distance within 0.4 Å of the sum of two covalent radii, or 0.3 Å with H.", "binding": "Its C is bonded to 1 O of the surface; 2 of its O are each bonded to 1 Zn of the surface.", "bonds_to_the_surface": {"adsorbate C (which had bonds to 2 O) to surface O (which had bonds to 3 Zn)": {"ang": [1.37], "bond_index_ICOBI": [1.0]}, "adsorbate O (which had bonds to 1 C) to surface Zn (which had bonds to 3 O)": {"ang": [2.02, 2.05], "bond_index_ICOBI": [0.24, 0.21]}}, "height_of_its_lowest_C_over_the_outermost_O_ang": 1.05, "its_most_changed_bonds_free_and_adsorbed_ang": {"C–O": [[1.16, 1.266], [1.16, 1.252]]}, "angles_free_and_adsorbed_deg": {"at its bonded C": [[180.0], [129.0]]}, "largest_move_in_the_slab_but_for_H_ang": {"Zn": 0.52}, "shortest_distance_to_its_periodic_images_ang": 8.13}, "parts_of_the_energy_eV": {"straining_the_slab": 1.58, "straining_the_adsorbate": 2.5, "joining_the_two_in_those_shapes": -5.36}, "rVV10's_term_within_the_whole_eV": -0.2, "bader_charges_e": {"net_on_the_adsorbate's_atoms": -0.17, "at_its_closest_bonds_before_and_after": {"adsorbate C (which had bonds to 2 O)": [2.34, 2.29], "surface O (which had bonds to 3 Zn)": [-1.25, -1.26], "adsorbate O (which had bonds to 1 C)": [-1.17, -1.22], "surface Zn (which had bonds to 3 O)": [1.25, 1.32]}}, "dipole_of_the_free_adsorbate_debye": 0.0, "shift_of_the_vacuum_level_on_adsorption_eV": 0.4, "vibrations": {"about": "Harmonic and unscaled. The slab is fixed but for atoms bonded to the adsorbate (unless 6.5 or more times as heavy as their partner), so some modes are partly the slab's. The zero-point change is with all of it fixed. The adsorbed list has only modes with over 12% of their kinetic energy on the adsorbate. Modes against the surface are rough, and those under 100 cm⁻¹ aren't listed.", "free_per_cm": [2416, 1361, 668, 668], "adsorbed_per_cm": [1636, 1296, 981, 827, 745, 678, 326, 292, 264, 212, 207, 175, 160, 106], "change_of_zero_point_energy_on_adsorption_eV": 0.06}, "structure": {"about": "In Å, from the slab's nearest atom, with z along the outward normal.", "cell_ang": [[12.903, 0.0, 0.0], [0.0, 10.392, 0.0], [0.0, 0.0, 26.0]], "adsorbate": ["O 0.00 1.38 1.78", "C 0.00 0.20 1.36", "O 0.00 -0.88 2.01"], "nearest_atoms_of_the_slab": ["O 0.00 0.00 0.00", "Zn 0.00 -2.08 0.39", "Zn 0.00 2.92 0.43", "Zn -1.83 0.52 -0.72", "Zn 1.83 0.52 -0.72", "O -1.64 2.43 -0.62", "O 1.64 2.43 -0.62", "O -3.20 -0.22 0.33", "O 3.20 -0.22 0.33", "O -1.53 -2.80 -0.53", "O 1.53 -2.80 -0.53", "O 0.00 4.81 0.37"]}}, "orbital_levels_from_the_vacuum_eV": {"about": "A thin slab's edges differ from a thick crystal's, and may be those of either face. An empty level within 1.2 eV of the vacuum is left out.", "r²SCAN+rVV10": {"clean_slab_over_the_whole_zone": {"highest_filled": -5.9, "lowest_empty": -4.64}, "free_adsorbate": {"highest_filled": -9.39}, "with_the_adsorbate_on_the_mesh": {"highest_filled": -6.31, "lowest_empty": -5.01, "shares_of_those_on_the_adsorbate": [0.0, 0.01]}}, "HSE06": {"clean_slab_over_the_whole_zone": {"highest_filled": -6.7, "lowest_empty": -4.16}, "free_adsorbate": {"highest_filled": -10.29}, "with_the_adsorbate_on_the_mesh": {"highest_filled": -7.15, "lowest_empty": -4.56, "shares_of_those_on_the_adsorbate": [0.0, 0.01]}}}, "runs_below": "They are those on the slab with its adsorbate, and any that ran out of memory. The references' had like inputs, and are left out with their warnings. The first steps were stopped after six on purpose, which the DFT code can call a failure.", "run_times": ["search for poses with the learned potential PET-MAD-S 1.6.0 and D3 (131 atoms): 983 s on 16 vCPUs (AMD EPYC).", "r²SCAN+rVV10 first steps from several poses in the DFT code (131 atoms): 562 s on 8 vCPUs (Intel Xeon).", "r²SCAN+rVV10 forces at displaced structures, for vibrations, in the DFT code (131 atoms): 1,389 s on 8 vCPUs (Intel Xeon).", "r²SCAN+rVV10 single point (131 atoms): 499 s on 8 vCPUs (Intel Xeon).", "rev-vdW-DF2 and RPBE single points (131 atoms): 92 s on 8 vCPUs (Intel Xeon).", "HSE06 single point (131 atoms): 743 s on 8 vCPUs (Intel Xeon).", "ωB97M-V single point (131 atoms): 1,529 s on 8 vCPUs (AMD EPYC)."]}